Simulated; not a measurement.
{"formula": "BaHf(AsO4)2", "space_group": "P-3", "property": "electric field gradients and quadrupole couplings", "method": {"name": "r²SCAN", "program": "dft", "known_error": "In our tests on 74 crystals, 83 quadrupole couplings of various elements lay typically 10% from the measured ones, and within 25% four times in five, though small ones can be far off."}, "notes": ["The gradients are for atoms at rest. Vzz is the tensor's principal value of largest size. A coupling is the size of eQVzz/h, for the isotope's tabulated quadrupole moment Q (Stone, IAEA, INDC(NDS)-0833, 2021). A site's number counts its element's sites in the structure's order.", "Spin–orbit coupling is left out, which can move the gradients at and beside Hf. In our tests it moved some heavy elements' by next to nothing, and Bi's in Bi₂Se₃ by over half.", "The remaining notes are on the crystal's structure and ground state.", "The gap in r²SCAN is typically 20 to 30% too narrow, by our tests."], "caution": "The crystal's structure or ground state is in some doubt; see the notes after the results.", "values": {"sites": {"Ba": {"Vzz_1e21_V_per_m2": 2.04, "asymmetry": 0.0, "isotope": "137Ba", "quadrupole_coupling_size_MHz": 11.7, "highest_NQR_line_MHz": 5.83}, "Hf": {"Vzz_1e21_V_per_m2": -12.3, "asymmetry": 0.0, "isotope": "177Hf", "quadrupole_coupling_size_MHz": 999, "highest_NQR_line_MHz": 214}, "As": {"Vzz_1e21_V_per_m2": -7.49, "asymmetry": 0.0, "Vzz_axis": "along c (towards a neighbouring O)", "isotope": "75As", "quadrupole_coupling_size_MHz": 56.4, "highest_NQR_line_MHz": 28.2}, "O1": {"Vzz_1e21_V_per_m2": 13.3, "asymmetry": 0.0, "isotope": "17O", "quadrupole_coupling_size_MHz": 8.22, "highest_NQR_line_MHz": 2.47}, "O2": {"Vzz_1e21_V_per_m2": 12.0, "asymmetry": 0.07, "isotope": "17O", "quadrupole_coupling_size_MHz": 7.41, "highest_NQR_line_MHz": 2.22}}}, "structure": {"cell": {"a": 5.273, "c": 7.719}, "sites": [["Ba", "1a", 0, 0, 0], ["Hf", "1b", 0, 0, 0.5], ["As", "2d", "1/3", "2/3", 0.2596], ["O", "2d", "1/3", "2/3", 0.0452], ["O", "6g", 0.0741, 0.3352, 0.3333]], "relaxed_in": "r²SCAN", "starting_structure": "a calculated one from the Alexandria database"}, "ground_state": {"method": "r²SCAN", "program": "dft", "energy_above_hull_meV_per_atom": 14, "magnetic_order": "none"}, "notes_on_the_results": {"notes": ["By Löwdin's projections, As's p orbital along the axis of Vzz holds 0.66 electrons, and the two across it 0.66 each on average. These counts move charge from anions to cations, so they compare only between sites with like neighbours, and to about 0.03 electron. In our tests an imbalance of under 0.2 electron followed the gradient poorly.", "The remaining notes are on the crystal's structure and ground state.", "The crystal lies 14 meV per atom above another structure of this formula, one from OQMD in space group C2/m."]}, "run_times": {"this_property": ["r²SCAN single point with electric field gradients (12 atoms, 192 k-points): 12 s on 4 vCPUs (AMD EPYC).", "r²SCAN single point (12 atoms, 192 k-points): 15 s on 4 vCPUs (AMD EPYC).", "Together these used 1.8 vCPU-minutes."]}}